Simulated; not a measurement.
{"formula": "AcPuO5", "space_group": "Immm", "property": "magnetic ordering temperature, exchange couplings and magnons", "method": {"name": "r²SCAN+U (U = 1 eV on Pu) fit to collinear orders' energies, with a classical Monte Carlo", "program": "The DFT code and UppASD 6.0.2", "known_error": "Our tests had too few crystals with such spins to give its error."}, "notes": ["The couplings are from the energies of collinear orders, with the relaxed crystal held. 18 runs were made, in cells of up to 28 atoms. The k-meshes have 18 to 45 points.", "The Curie–Weiss temperature is much rougher than an ordering temperature, and can have the wrong sign where couplings compete.", "With the same couplings, quantum spins S would have mean-field and Curie–Weiss temperatures (S + 1)/S times as large as these classical ones.", "With a U the couplings and magnons may still be too strong. Classical spins order too low, which can hide that in the temperature.", "The remaining notes are on the crystal's structure and ground state.", "With spin–orbit coupling a gap in r²SCAN+U is usually too narrow, so it needn't be nearer the real one than the gap without.", "r²SCAN+U can choose the wrong magnetic order, or give one to a crystal that really has none."], "caution": "Some of these results are doubtful; see the notes after them.", "structure": {"cell": {"a": 4.235, "b": 6.769, "c": 8.72}, "sites": [["Ac", "2a", 0, 0, 0], ["Pu", "2c", 0.5, 0.5, 0], ["O", "2d", 0.5, 0, 0.5], ["O", "4h", 0, 0.2957, 0.5], ["O", "4i", 0, 0, 0.2862]], "relaxed_in": "r²SCAN+U (U = 1 eV on Pu)", "starting_structure": "a guess, made by putting other elements into another crystal's structure, and relaxing or resizing it with learned potentials"}, "values": {"neel_temperature_K": null}, "ground_state": {"method": "r²SCAN+U", "program": "dft", "energy_above_hull_meV_per_atom": 92, "magnetic_order": "antiferromagnetic"}, "notes_on_the_results": {"notes": ["Because of the f moments of Pu, none of the figures below is given as a value.", "They are fitted to E = −Σ J e·e over pairs of unit vectors, so a positive J favours parallel spins. There are 6 couplings, out to 8.5 Å, which take in those of longer bonds. Of the couplings, 2 are too small to tell from none, and taken as none. The fit misses the energies by 0.08 meV per spin, where those energies span 14 meV per spin. The spins are Pu 1.0 μB, by the orders' net moments. Spin–orbit coupling is left out, and the functional describes the f moments of Pu badly, so what follows may be far from the truth.", "The chief couplings in meV, each with the first atom's number of such neighbours and how their spins lie: Pu–Pu −6.24 (2 at 4.23 Å, opposed), −0.69 (2 at 6.77 Å, opposed), −0.10 (4 at 7.98 Å, parallel), +0.11 (2 at 8.47 Å, parallel).", "All of one atom's couplings add up to: Pu +13.7 meV. In such a sum each counts as positive where it favours this order. In the model, parallel spins lie 14 meV per spin above this order, with the structure held.", "In the model this order is stable against every small turn, so no spiral, canting or other order lies lower.", "In a classical Monte Carlo (UppASD) it orders at 13 K, against 53 K in mean field. In one direction its order has next to no stiffness, since its layers or chains are hardly coupled or since couplings cancel, and a lone layer or chain of such spins never quite orders. So the Monte Carlo's figure is only an estimate: the temperature at which the order spreads across the finite sample that was simulated, or across one of its layers. Whether and where the real crystal orders would depend on its anisotropy and on quantum fluctuations, which are left out. The Curie–Weiss temperature is −54 K for these classical spins.", "Magnons, by UppASD's linear spin-wave theory without anisotropy: their band is 28 meV wide, and long waves travel at 17 km/s in the fastest direction. The long waves' speed in the slowest direction couldn't be settled.", "The remaining notes are on the crystal's structure and ground state.", "Learned potentials relaxed some other structures of this formula and put them higher, and DFT didn't calculate them, so one may still be lower.", "The ground state's moments on plutonium are the spins alone, without the orbital moments that spin–orbit coupling brings. The real moments on plutonium, and their order, may be quite different, or they may vanish."]}, "run_times": {"this_property": ["r²SCAN+U single point, 8 runs (14 atoms, spin-polarised): from 33 s (40 k-points) to 49 s (45 k-points) on 4 vCPUs (Intel Xeon), summing to 5.5 min.", "r²SCAN+U single point, 10 runs (28 atoms, spin-polarised): from 24 s (18 k-points) to 57 s (24 k-points) on 16 vCPUs (Intel Xeon), summing to 6.3 min.", "UppASD, classical Heisenberg Monte Carlo temperature scan with the model's ground state and spin waves (2 spins and 10 couplings per cell, supercells of some thousands of spins): 32 s on 16 vCPUs (AMD EPYC).", "Together these used 2.2 vCPU-hours."]}}